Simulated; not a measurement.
{"formula": "Ba2MgWO6", "space_group": "Fm-3m", "property": "a first look at the phonon spectrum and its stability", "method": {"name": "harmonic phonons in a learned potential, starting from the crystal as relaxed in r²SCAN", "program": "the learned potential PET-MAD", "settings": {"potential": "PET-MAD"}, "run_in": "PET-MAD", "by_quantity": ["standard entropy: PET-MAD, harmonic, on a structure that the potential relaxed and DFT didn't, at 298 K", "heat capacity: PET-MAD, harmonic, at constant volume, on a structure that the potential relaxed and DFT didn't, at 298 K", "highest phonon at Γ without LO–TO splitting: PET-MAD, harmonic, on a structure that the potential relaxed and DFT didn't"], "in_general": "The potential, and not DFT, relaxes the crystal. Force constants come from moving each atom in a supercell. A potential has no electric fields or spins, so the LO–TO splitting is missing. In PET-MAD, 14 of 217 non-magnetic crystals known at room temperature have imaginary modes, and nine in ten of the stable ones' entropies lie within 8% of measured ones (CRC Handbook; Robie and Hemingway, 1995). The potential gives the forces, and no DFT is run. Our own scripts relax the crystal, and find the force constants and frequencies at the calculated wavevectors. phonopy interpolates, and the scripts sum over its modes."}, "notes": ["Harmonic phonons in the learned potential PET-MAD, which learned r²SCAN, from moving each atom in a supercell at least 11 Å across. The potential itself relaxed the crystal, to 13.31 Å³ per atom, and every value here is for that structure, which DFT didn't relax. The potential has no electric fields, so a polar insulator's LO–TO splitting is missing, and the top of its spectrum may be too low.", "Dispersion: every mode's frequency in cm⁻¹ along three lines from Γ, in the reciprocal axes of the conventional cell, up to the wave that doubles the primitive cell. A point with * is interpolated."], "values": {"has_no_imaginary_phonon_by_a_learned_potential": true, "lowest_optical_phonon_at_Γ_(negative_if_imaginary)_by_a_learned_potential_in_cm⁻¹": 128, "highest_phonon_at_Γ_without_the_LO_shift_by_a_learned_potential_in_cm⁻¹": 790, "lowest_phonon_among_the_waves_that_double_the_cell_(negative_if_imaginary)_by_a_learned_potential_in_cm⁻¹": 83, "most_imaginary_phonon_(negative_or_0_if_there_is_none)_by_a_learned_potential_in_cm⁻¹": 0, "top_of_the_phonon_spectrum_by_a_learned_potential_in_cm⁻¹": 795, "mean_phonon_frequency_by_a_learned_potential_in_cm⁻¹": 319, "ratio_of_the_lowest_phonon_gap's_upper_edge_to_its_lower_(1_if_there_is_no_gap)_by_a_learned_potential": 1.08, "zero-point_energy_by_a_learned_potential_in_meV_per_atom": 59.3, "vibrational_entropy_at_298_K_by_a_learned_potential_in_J/(K·mol_of_atoms)": 21.9, "harmonic_heat_capacity_at_298_K_by_a_learned_potential_in_J/(K·mol_of_atoms)": 20.0}, "structure": {"cell": {"a": 8.113}, "sites": [["Ba", "8c", 0.25, 0.25, 0.25], ["Mg", "4a", 0, 0, 0], ["W", "4b", 0.5, 0.5, 0.5], ["O", "24e", 0.262, 0, 0]], "relaxed_in": "r²SCAN", "starting_structure": "a measured one from the Crystallography Open Database"}, "notes_on_the_results": {"notes": ["Stability: no mode is imaginary at the wavevectors that were calculated, and the interpolation finds none between them, though it can miss a weak instability to a uniform strain.", "At Γ the optical modes are at 128 (×3), 138 (×3), 151 (×3), 273 (×3), 292 (×3), 326 (×3), 429 (×3), 530 (×2), 582 (×3) and 790 cm⁻¹. The whole spectrum's top is 795 cm⁻¹.", "On the zone's boundary, where a wave doubles the cell, the lowest mode at each point is 83 cm⁻¹ at L and 94 cm⁻¹ at X. The softest has 58% of its kinetic energy on Ba and 33% on W, and moves the atoms mostly across the wavevector.", "Branches, with each element's share of their kinetic energy: 24 from 0 to 480 cm⁻¹ (51% O, 25% Ba, 12% Mg, 12% W); 5 from 517 to 703 cm⁻¹ (96% O); 1 from 779 to 795 cm⁻¹ (99% O). The widest gap between them spans 76 cm⁻¹. The lowest gap runs from 480 to 517 cm⁻¹, and the frequency of its upper edge is 1.08 times that of its lower edge.", "The mean frequency is 319 cm⁻¹. By element it is 116 for Ba, 309 for Mg, 193 for W and 409 for O. At 298 K the root-mean-square displacement along one axis is 0.071 Å for Ba, 0.069 Å for Mg, 0.052 Å for W and 0.079 Å for O.", "The zero-point energy is 59.3 meV per atom, and the vibrational free energy, with it, is 28 meV per atom at 298 K, −67 at 600 K and −248 at 1000 K. At 298 K the entropy is 21.9 and the heat capacity at constant volume 20.0 J/(K·mol of atoms), which is 80% of 3R. These leave out anharmonicity, thermal expansion and any part of the electrons or spins.", "Along (ζ, 0, 0), ζ = 0: 0 (×3), 128 (×3), 138 (×3), 151 (×3), 273 (×3), 292 (×3), 326 (×3), 429 (×3), 530 (×2), 582 (×3), 790; ζ = 1/2*: 73 (×2), 103, 110 (×2), 114, 142 (×2), 164, 164, 202 (×2), 282 (×2), 291, 292, 299 (×2), 339 (×2), 401, 427 (×2), 449, 536, 538, 577 (×2), 636, 793; ζ = 1: 94 (×2), 98, 100 (×2), 143 (×2), 149, 155, 174, 261 (×2), 266 (×2), 273, 297 (×2), 306, 385 (×2), 393 (×2), 456, 466, 540, 572 (×2), 595, 672, 781.", "Along (ζ, ζ, 0), ζ = 0: as above; ζ = 1/2*: 77, 92, 97, 109, 113, 125, 146, 147, 162, 201, 204, 212, 267, 287, 297, 301, 306, 337, 338, 352, 396, 412, 449, 466, 517, 546, 579, 590, 676, 788; ζ = 1: 94 (×2), 98, 100 (×2), 143 (×2), 149, 155, 174, 261 (×2), 266 (×2), 273, 297 (×2), 306, 385 (×2), 393 (×2), 456, 466, 540, 572 (×2), 595, 672, 781.", "Along (ζ, ζ, ζ), ζ = 0: as above; ζ = 1/4*: 57 (×2), 101, 110, 118 (×2), 143 (×2), 151, 174, 183 (×2), 264, 290 (×2), 308 (×2), 320, 324 (×2), 379, 424 (×2), 454, 524 (×2), 586 (×2), 630, 794; ζ = 1/2: 83 (×2), 99, 107 (×2), 124, 148 (×2), 166, 203, 206 (×2), 247, 298 (×2), 318, 319 (×2), 343 (×2), 412 (×2), 434, 480, 518 (×2), 589 (×2), 703, 781."]}, "run_times": {"this_calculation": ["The learned potential PET-MAD, relaxation, and finite-displacement phonons in a supercell (80 atoms, 60 displacements): 32 s on 4 vCPUs (AMD EPYC).", "phonopy, phonon spectrum and thermal properties from given force constants (10 atoms): 3 s on 4 vCPUs (AMD EPYC).", "phonopy, phonon dispersion from given force constants (10 atoms): 2 s on 4 vCPUs (AMD EPYC).", "Together these used 2.5 vCPU-minutes."]}}